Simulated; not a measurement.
{"formula": "BaLaF5", "space_group": "P4/mmm", "property": "spin–orbit splittings at the band edges", "method": {"name": "r²SCAN with spin–orbit coupling", "program": "dft", "known_error": "In our tests on 11 semiconductors with no atom heavier than tellurium, r²SCAN's split-off energies were typically 5% under the measured ones (in Carrier and Wei, arXiv:cond-mat/0403409), while its gaps are usually too narrow, and its spin splittings have had only one test against measurement (Sakano et al., arXiv:1205.3005)."}, "notes": ["The bands, and so the gap, were made self-consistent with spin–orbit coupling, with no atom moved.", "The crystal has an inversion, which with time reversal keeps every level twofold, so no band's spins are split.", "The remaining notes are on the crystal's structure and ground state.", "The gap of a halide in r²SCAN is typically 25 to 35% too narrow, by our tests."], "values": {"r²SCAN_gap_without_the_coupling_eV": 6.22, "r²SCAN_gap_with_the_coupling_eV": 6.2, "valence_top_at": "Γ", "conduction_bottom_at": "X", "valence_split_off_energy_eV": 0.12, "valence_spin_splitting_meV": 0, "valence_spin_splitting_coefficient_α_eV_Å": 0, "conduction_spin_splitting_meV": 0, "conduction_spin_splitting_coefficient_α_eV_Å": 0}, "structure": {"cell": {"a": 4.077, "c": 6.548}, "sites": [["Ba", "1a", 0, 0, 0], ["La", "1d", 0.5, 0.5, 0.5], ["F", "1c", 0.5, 0.5, 0], ["F", "4i", 0, 0.5, 0.3]], "relaxed_in": "r²SCAN", "starting_structure": "a calculated one from the Alexandria database"}, "ground_state": {"method": "r²SCAN", "program": "dft", "energy_above_hull_meV_per_atom": 29, "magnetic_order": "none"}, "notes_on_the_results": {"notes": ["Without the coupling, the valence edge at Γ has three levels within 173 meV. With it, the second pair of levels there lies 135 meV lower than the first, and the third 229 meV lower. That fits one threefold level which the crystal field has split, with a split-off energy of 115 meV, though the levels' orbitals weren't examined.", "Without the coupling, the conduction edge isn't a threefold level that lies clear of the other bands, so it gets no split-off energy."]}, "run_times": {"this_property": ["r²SCAN+SOC single point with band energies (7 atoms, 96 k-points, with a search for the band edges over many further k-points): 9 s on 16 vCPUs (AMD EPYC)."]}}